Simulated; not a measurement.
{"material": "amorphous Sb₅₅S₁₇Te₁₇Se₁₁", "family": "selector and phase-change alloys", "design": {"base": "Sb", "second": "Se", "second_percent": 11, "third": "Te", "third_percent": 17, "fourth": "S", "fourth_percent": 17}, "nominal_atomic_percent": {"S": 17.0, "Sb": 55.0, "Se": 11.0, "Te": 17.0}, "method": "One cell of this glass, which learned potentials quenched from the melt and DFT then relaxed. One cell's values scatter about the glass's. The melts were cooled under a load, which was chosen to bring six trial glasses near their measured densities. So fast a quench leaves more disorder than a real glass has, and the composition may really crystallise or unmix. The cells were relaxed in r²SCAN+rVV10 at one k-point, without spin, first by VASP and then more tightly by our DFT code, which moved this cell's atoms by up to 0.10 Å. The density, the neighbours, the spectrum and HSE06's levels are our DFT code's, of the cells as it left them. The moduli, the formation energy and any dielectric constant are VASP's, of the cells as VASP had left them. A cell counts as relaxed if no force is over 0.15 eV/Å. A learned potential proposes how the ions follow a strain or a field, and directions in which it slides are pinned. That can leave one cell's modulus a fifth too high. The moduli are Voigt's averages, an upper bound. Neighbours are counted within 0.4 Å of the sum of their covalent radii but not across four-membered rings, and their means are over the atoms. The mean bond length averages each kind of bond's median. The formation energy is from the elements' crystals and molecules, whose runs had their own cutoff and k-meshes, with no correction. The electrons' responses are plain r²SCAN's. The spectrum is our DFT code's, of independent electrons on a 2×2×2 mesh, with the empty bands raised by HSE06's shift. Tauc's line is fitted where α is 100,000 to 400,000 per cm. The index is at 1550 nm, from that spectrum alone. The index leaves out the defects' absorption, below the Tauc gap or under 0.25 eV in r²SCAN. From that cut up to the foot of the range of Tauc's fit, or to 0.2 eV above the cut if that is higher, ε₂ is capped by a curve of Tauc's form, (1 − cut/E)², which is scaled to meet the spectrum there, so that ε₂ falls to zero with no step. That shape is a choice. The cut, and the share of ε₂ that the cap keeps, are the whole glass's. A nearly gapless cell's index can be a fifth from the others'. The gap between a cell's HSE06 levels is left out where its gap at Γ in r²SCAN+rVV10 is under 0.25 eV, as such a cell may have a lower state with spin.", "check_against_measurements": {"summary": "Against measurements on chalcogenide films and glasses, this method's mean error, and its root-mean-square error in a change, were: density 3% low and 4% (32 cases, and 1 with no value); Young's modulus 14% low and 20% (32 cases); index 7% high and 11% (18 cases); dielectric constant κ 4% high and 24% (8 cases, and 2 with no value); Tauc gap 22% low and 29% (27 cases). Over amorphous materials of all sorts, they were 1% high and 2% for 50 bond lengths, and 1% high and 13% for 53 coordination numbers. Between like materials the Tauc gap did no better than predicting no change. There were too few cases to judge dielectric constant κ. No formation energy or thermal conductivity was compared. The check didn't have the cap on the spectrum, or our DFT code's relaxation, spectra and levels, so the errors with those are untested.", "properties": {"density": {"bar": "met", "least_change_taken_as_resolved": "10%"}, "Young's modulus": {"bar": "missed, with an error in a change of 20%, against a bar of 13% and 44% for predicting no change", "least_change_taken_as_resolved": "22%"}, "refractive index": {"bar": "missed, with an error in a change of 11%, against a bar of 3.5% and 22% for predicting no change", "least_change_taken_as_resolved": "13%"}, "mean bond length": {"bar": "missed, with an error in a change of 2.7% among films, against a bar of 2% and 22% for predicting no change", "least_change_taken_as_resolved": "4%"}, "mean coordination number": {"bar": "missed, with an error in a change of 13% (15% among films), against a bar of 10% and 69% for predicting no change", "least_change_taken_as_resolved": "17%"}}, "failed": {"Tauc gap, between like materials": "an error in a change of 29%, against a bar of 9% and 24% for predicting no change"}}, "atoms_in_the_cell": {"S": 17, "Sb": 54, "Se": 11, "Te": 17}, "density_g_per_cm3": 5.481, "youngs_modulus_gpa": null, "mean_coordination": 2.727, "mean_bond_length_angstrom": 2.75, "formation_energy_ev_per_atom": -0.052, "refractive_index": 4.516, "tauc_gap_ev": 0.699, "bulk_modulus_gpa": null, "shear_modulus_gpa": null, "hse06_gap_between_levels_at_gamma_ev": null, "failures": ["It gave no response to a field. As VASP had left it, its gap in r²SCAN is under 0.25 eV, which is too narrow for a finite field."], "structure_from_the_learned_potential": {"cubic_cell_side_angstrom": 14.354, "positions_angstrom": {"S": [[4.152, 8.723, 8.867], [11.908, 4.233, 8.267], [7.809, 0.474, 10.017], [9.145, 4.233, 10.56], [11.678, 9.473, 13.425], [12.052, 6.22, 11.175], [13.265, 11.347, 1.878], [10.687, 10.908, 4.27], [5.462, 8.088, 12.18], [6.441, 7.429, 4.843], [3.669, 0.54, 2.276], [6.998, 11.198, 10.702], [12.588, 7.65, 8.291], [5.354, 2.077, 7.16], [6.34, 5.843, 8.161], [6.944, 10.644, 4.21], [14.251, 1.969, 8.224]], "Sb": [[8.705, 14.045, 2.619], [4.003, 2.632, 4.25], [6.109, 10.013, 6.46], [0.837, 9.908, 4.037], [2.773, 0.393, 5.67], [0.988, 2.157, 12.841], [6.095, 3.537, 9.086], [3.018, 5.78, 13.486], [0.547, 7.124, 2.939], [11.563, 10.127, 9.346], [1.982, 8.393, 7.797], [8.288, 12.493, 8.991], [10.552, 6.233, 9.152], [3.94, 2.765, 13.215], [13.188, 12.393, 14.04], [8.789, 7.523, 3.794], [3.606, 11.82, 9.881], [12.113, 7.931, 5.898], [1.83, 12.865, 13.938], [4.173, 9.142, 1.391], [2.213, 1.492, 8.379], [6.385, 4.233, 12.508], [5.591, 13.718, 13.202], [11.551, 0.123, 3.393], [14.3, 3.958, 2.21], [13.514, 13.73, 7.519], [8.731, 4.979, 2.322], [10.407, 4.102, 12.672], [10.352, 2.368, 9.04], [8.357, 0.027, 12.417], [11.815, 7.183, 0.13], [5.559, 1.418, 0.858], [2.484, 11.361, 2.112], [8.951, 6.563, 14.222], [4.635, 12.876, 3.419], [8.294, 2.544, 13.918], [8.741, 12.206, 4.909], [7.516, 0.935, 6.641], [13.645, 4.523, 10.35], [5.789, 6.245, 0.171], [14.207, 10.635, 10.557], [2.473, 10.587, 12.286], [14.034, 3.021, 4.947], [11.227, 2.866, 4.149], [9.417, 10.501, 12.766], [0.605, 1.321, 1.256], [3.72, 6.839, 10.693], [2.179, 14.17, 10.831], [10.878, 10.417, 1.816], [3.339, 6.422, 3.32], [5.193, 10.313, 13.328], [7.223, 8.834, 9.87], [6.289, 5.201, 5.78], [1.34, 11.205, 8.203]], "Se": [[12.215, 11.281, 7.161], [10.505, 12.174, 10.806], [6.134, 4.642, 2.234], [4.688, 1.196, 11.27], [11.646, 3.958, 1.716], [8.609, 3.27, 7.327], [11.687, 7.87, 2.614], [2.825, 3.895, 2.216], [9.977, 12.563, 0.289], [7.29, 1.448, 4.107], [9.285, 8.145, 11.236]], "Te": [[0.985, 7.48, 10.514], [1.776, 8.17, 0.157], [3.383, 5.101, 5.848], [13.646, 13.447, 10.526], [10.111, 5.969, 5.794], [8.792, 9.61, 7.539], [8.065, 9.038, 0.885], [5.668, 12.696, 7.34], [0.216, 4.84, 13.282], [6.458, 12.204, 1.333], [14.243, 6.09, 5.587], [0.229, 0.024, 4.514], [12.353, 2.212, 11.661], [3.173, 4.038, 9.424], [11.039, 0.537, 6.678], [3.298, 9.069, 5.111], [12.286, 0.642, 0.607]]}}, "structure_relaxed_by_dft": {"cubic_cell_side_angstrom": 14.546, "positions_angstrom": {"S": [[4.148, 8.622, 9.07], [12.095, 4.378, 8.268], [8.066, 0.511, 10.396], [9.38, 4.37, 10.602], [11.656, 9.683, 13.63], [12.147, 6.449, 11.232], [13.402, 11.126, 1.855], [10.784, 10.857, 4.252], [5.509, 8.253, 12.194], [6.637, 7.626, 4.914], [3.757, 0.656, 2.384], [7.107, 11.442, 10.872], [12.801, 7.829, 8.312], [5.393, 2.065, 7.492], [6.513, 5.855, 8.309], [6.968, 10.947, 4.231], [14.296, 1.968, 8.187]], "Sb": [[9.09, 14.059, 2.472], [4.137, 2.746, 4.403], [6.298, 10.203, 6.501], [0.871, 9.998, 4.126], [2.928, 0.543, 5.904], [0.309, 2.263, 12.677], [6.755, 3.517, 9.073], [3.05, 5.838, 13.92], [0.598, 7.194, 3.124], [11.911, 10.217, 9.096], [1.998, 8.575, 7.952], [8.658, 12.786, 9.41], [10.765, 6.27, 9.187], [3.892, 2.872, 13.185], [13.566, 12.396, 14.354], [8.941, 7.659, 3.797], [3.553, 12.048, 10.235], [12.392, 7.927, 5.881], [1.917, 12.883, 14.509], [4.195, 9.203, 1.429], [2.102, 1.688, 8.528], [6.306, 4.415, 12.555], [5.542, 14.0, 13.394], [11.835, 14.47, 3.652], [14.298, 3.954, 2.067], [13.814, 14.014, 7.529], [8.826, 5.169, 2.295], [10.593, 4.083, 12.757], [10.608, 2.537, 9.025], [8.345, 0.167, 12.81], [11.982, 7.366, 14.521], [5.45, 1.593, 0.76], [2.714, 11.481, 2.403], [9.151, 6.659, 14.324], [5.046, 13.405, 3.606], [8.256, 2.81, 13.972], [8.948, 12.349, 4.785], [7.217, 0.461, 6.922], [14.262, 5.323, 10.52], [5.833, 6.45, 0.033], [14.303, 10.974, 10.658], [2.421, 10.747, 12.607], [14.299, 3.036, 4.809], [11.428, 2.7, 4.25], [9.375, 10.58, 12.76], [0.645, 1.439, 0.96], [3.695, 6.856, 11.005], [2.283, 14.515, 10.948], [10.971, 10.393, 1.777], [3.373, 6.376, 3.366], [5.145, 10.372, 13.534], [7.29, 9.174, 9.861], [6.493, 5.4, 5.878], [1.418, 11.395, 8.396]], "Se": [[12.819, 11.261, 6.974], [10.656, 12.342, 11.041], [6.259, 4.89, 2.165], [4.732, 1.25, 11.277], [11.687, 3.657, 1.779], [8.697, 3.118, 7.298], [11.846, 7.903, 2.506], [2.764, 3.921, 2.481], [10.183, 12.64, 0.514], [6.982, 0.784, 4.348], [9.325, 8.413, 11.272]], "Te": [[1.002, 7.833, 10.968], [1.744, 8.2, 0.347], [3.556, 5.258, 5.988], [13.821, 13.749, 10.5], [10.31, 6.024, 5.714], [8.961, 9.95, 7.57], [8.188, 9.095, 0.825], [5.447, 12.771, 7.437], [14.486, 4.924, 13.365], [6.39, 12.441, 1.276], [14.469, 5.988, 5.754], [0.515, 0.019, 4.566], [12.009, 1.758, 12.035], [3.055, 4.14, 9.449], [11.179, 0.288, 6.935], [3.286, 9.278, 5.396], [12.605, 0.352, 0.858]]}}, "structure_as_vasp_had_left_it": {"cubic_cell_side_angstrom": 14.538, "positions_angstrom": {"S": [[4.125, 8.651, 9.098], [12.067, 4.344, 8.28], [8.035, 0.498, 10.363], [9.352, 4.36, 10.619], [11.672, 9.677, 13.621], [12.125, 6.418, 11.235], [13.389, 11.18, 1.866], [10.769, 10.855, 4.25], [5.527, 8.248, 12.187], [6.636, 7.635, 4.892], [3.754, 0.659, 2.382], [7.103, 11.404, 10.878], [12.77, 7.811, 8.327], [5.384, 2.072, 7.456], [6.512, 5.887, 8.288], [6.951, 10.953, 4.237], [14.332, 1.977, 8.186]], "Sb": [[9.064, 14.056, 2.458], [4.144, 2.723, 4.374], [6.291, 10.189, 6.509], [0.863, 10.01, 4.13], [2.938, 0.514, 5.886], [0.385, 2.269, 12.694], [6.668, 3.544, 9.077], [3.05, 5.837, 13.907], [0.593, 7.189, 3.135], [11.875, 10.216, 9.128], [1.986, 8.552, 7.946], [8.608, 12.751, 9.364], [10.735, 6.249, 9.183], [3.89, 2.872, 13.191], [13.544, 12.407, 14.325], [8.947, 7.654, 3.789], [3.551, 12.02, 10.208], [12.375, 7.925, 5.896], [1.921, 12.893, 14.479], [4.203, 9.192, 1.432], [2.148, 1.673, 8.52], [6.314, 4.417, 12.548], [5.536, 13.984, 13.375], [11.829, 14.454, 3.599], [14.274, 3.972, 2.072], [13.814, 14.019, 7.53], [8.824, 5.147, 2.301], [10.605, 4.088, 12.757], [10.56, 2.518, 9.053], [8.35, 0.151, 12.775], [12.002, 7.363, 14.521], [5.471, 1.585, 0.763], [2.71, 11.483, 2.391], [9.164, 6.645, 14.318], [5.019, 13.375, 3.609], [8.26, 2.792, 13.963], [8.937, 12.356, 4.79], [7.262, 0.516, 6.906], [14.225, 5.284, 10.515], [5.842, 6.461, 0.034], [14.299, 10.96, 10.67], [2.42, 10.727, 12.6], [14.277, 3.028, 4.816], [11.4, 2.683, 4.251], [9.38, 10.572, 12.751], [0.637, 1.436, 0.995], [3.688, 6.848, 10.996], [2.281, 14.49, 10.948], [10.972, 10.396, 1.773], [3.379, 6.367, 3.356], [5.158, 10.371, 13.526], [7.278, 9.128, 9.87], [6.497, 5.402, 5.86], [1.39, 11.383, 8.376]], "Se": [[12.798, 11.26, 7.004], [10.634, 12.334, 11.012], [6.248, 4.889, 2.167], [4.735, 1.25, 11.279], [11.663, 3.672, 1.773], [8.662, 3.138, 7.311], [11.875, 7.913, 2.516], [2.749, 3.918, 2.47], [10.161, 12.633, 0.491], [6.978, 0.803, 4.334], [9.332, 8.385, 11.271]], "Te": [[0.977, 7.804, 10.935], [1.735, 8.201, 0.347], [3.556, 5.251, 5.981], [13.816, 13.743, 10.506], [10.3, 6.004, 5.717], [8.963, 9.922, 7.57], [8.192, 9.086, 0.833], [5.519, 12.771, 7.5], [14.485, 4.928, 13.377], [6.379, 12.421, 1.276], [14.459, 5.978, 5.767], [0.51, 0.005, 4.552], [12.062, 1.795, 11.969], [3.118, 4.146, 9.443], [11.188, 0.343, 6.911], [3.286, 9.288, 5.393], [12.567, 0.388, 0.814]]}}, "notes_on_the_results": {"why_null": "Values of hse06_gap_between_levels_at_gamma_ev that aren't known to be sound are left out. Values of youngs_modulus_gpa, bulk_modulus_gpa and shear_modulus_gpa that aren't known to be sound are left out."}, "run_times": ["melt and quench on a learned NEP in LAMMPS, and an anneal on PET-MAD-S 1.6, 6 runs (99 to 101 atoms): 1,184 to 1,487 s each on 4 vCPUs (AMD EPYC).", "r²SCAN+rVV10 relaxation in our DFT code, 5 runs (99 to 101 atoms): 96 to 165 s each on 8 vCPUs (AMD EPYC, Intel Xeon).", "r²SCAN optical spectrum and HSE06 levels in our DFT code, 5 runs (99 to 101 atoms): 116 to 230 s each on 16 vCPUs (AMD EPYC, Intel Xeon)."]}